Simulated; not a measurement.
{"property": "XPS core-level shifts at a defect", "host": "rock-salt MgO", "formula": "MgO", "space_group": "Fm-3m", "defect": "Al on a site of Mg next to B on a site of Mg", "symbol": "Al_Mg–B_Mg(+2)", "charge": 2, "series": ["Core-level shifts of B in rock-salt MgO", "Core-level shifts of Al in rock-salt MgO", "Core-level shifts of the host's atoms around a guest on a site of Mg next to B on a site of Mg in rock-salt MgO"], "method": "Every value is calculated by DFT, and not measured, in the plane-wave PAW program VASP 6.6.1. The cell has 160 sites, on a lattice from r²SCAN in our DFT code, with one mean-value k-point, a cutoff of 410 eV and the PAW files Al_GW, B_GW, Mg_GW and O. The start is the lowest state of this charge in an earlier search of many sites, shapes and spins, in r²SCAN and HSE06. Its relaxation is in the meta-GGA r²SCAN, as a closed shell. That state's bonds, charges and core levels are used to choose at most three atoms, within 5.5 Å of the defect. On that structure, r²SCAN, the screened hybrid HSE06 and the GGA PBEsol give each one's binding energy as the difference of two total energies (ΔSCF), without and with a whole core hole. Its electron leaves the cell, the valence electrons relax, and the atoms and the other core electrons are held. The hole has no spin, and there is no spin–orbit coupling. Such an energy holds a constant of the PAW file, so only its shift is given, from a reference in the same supercell. Our own code aligns each cell with the perfect one by its far atoms' core levels, and takes out the potential of a charged defect's images, as Kumagai and Oba's point charges (Phys. Rev. B 89, 195205) in the crystal's calculated static permittivity. Bader charges are from critic2, with the smooth valence density summed in the whole density's basins, so they can differ from all-electron ones. The warm-ups start from neutral atoms' density, which in a charged cell draws a harmless warning from VASP's mixer (BRMIX).", "definitions": "A positive shift is to a higher binding energy. It's that between two peaks of one sample, with one Fermi level, in the limit of few defects. A defect that moves the Fermi level also moves all the peaks together, which isn't counted. A charged defect's own potential is counted, with no screening by free carriers or by a nearby defect of the other sign. The initial-state part is from the Kohn–Sham core level in the ground state, and the screening part is the rest, which is negative where the electrons screen the hole better than at the reference. The final state is the one that an SCF with a closed shell reached, and there are no satellites, widths or intensities. Few atoms lie beside a dilute defect, so a shift doesn't show that its peak could be seen. A small v is a vacancy.", "lab_check": "This method missed its lab check, whose mark was a mean miss of 25%. On 36 shifts of a host's atom with one or two known bonds changed, r²SCAN's mean miss was 0.63 eV, or 56% of the measured shifts' mean size (59% in HSE06 and 52% in PBEsol). Of the 34 that were measured at 0.3 eV or more, it gave 33 the right sign and 1 almost no shift, but it gave the smaller shift of Si–H in silicon the wrong sign. All are lines of O, C, Si, Ge or As, so no metal's line was checked, and none was measured at a lone defect in a bulk crystal. They are of the same bond at a surface, at an interface or in a film, where its strain, screening and charge differ. Our shift was too large in 13 of the 14 where our defect was charged (mostly O–H), and too small in 15 of the 22 where it was neutral. On 6 shifts between two forms of a guest, mostly in heavily doped or implanted samples, r²SCAN's mean miss was 2.55 eV (89%), with every sign right. Most of that miss is from two shifts in SiO₂ between forms of opposite charge, which it made about 2.5 times too large.", "known_error": "In our tests in r²SCAN, a cell about twice as large moved 35 shifts at 16 charged defects by a mean 0.02 eV (1.5% of their mean size) and at most 0.08, and 12 shifts at 6 neutral ones by a mean 0.04 eV (6%) and at most 0.15, at a deep defect in silicon. A cutoff of 600 eV with harder PAW files for the light elements moved 20 shifts by a mean 0.01 eV (0.7%). Like atoms' core levels in the perfect cells differ by up to 0.04 eV, and mostly by under 0.01, so a shift of under 0.1 eV means little. Searching 61 defects again, with three times the random moves, found a lower state at 7 of their 183 stable charges (4%).", "notes": ["In our test on one pair of gas molecules, the frozen core of this PAW file for B made the B 1s shift 7% larger than all-electron ΔSCF's in PySCF.", "In our tests on a few gas molecules, the frozen core of this PAW file for Al put two Al 2p shifts a mean 0.15 eV (12%) off all-electron ΔSCF's in PySCF."], "lines": [{"line": "B 1s", "atom": "B1", "which": "the defect's own B", "neighbours_in_r²SCAN": "3 O at 1.41 Å and 3 Mg at 2.44 to 2.45 Å", "Bader_charge_in_r²SCAN_e": 2.34, "against": "the line of B_Mg(+1) in the same crystal", "shift_eV": {"r²SCAN": 0.27, "HSE06": 0.26, "PBEsol": 0.27}, "agreement_between_methods": "The three methods agree on the sign. They span 0.01 eV, or 4% of their mean size.", "parts_in_r²SCAN_eV": {"initial_state": 0.25, "screening": 0.02}, "alignment_and_images_included_in_r²SCAN_eV": 0.32, "reference_sites_in_r²SCAN": [{"neighbours": "3 O at 1.41 Å and 3 Mg at 2.44 Å", "Bader_charge_e": 2.34}]}, {"line": "Al 2p", "atom": "Al2", "which": "the defect's own Al", "neighbours_in_r²SCAN": "6 O at 1.92 to 2.05 Å", "Bader_charge_in_r²SCAN_e": 2.51, "against": "the line of Al_Mg(+1) in the same crystal", "shift_eV": {"r²SCAN": 0.06, "HSE06": 0.06, "PBEsol": 0.07}, "agreement_between_methods": "The three methods agree that it's within 0.1 eV of zero. They span 0.01 eV.", "parts_in_r²SCAN_eV": {"initial_state": 0.04, "screening": 0.02}, "alignment_and_images_included_in_r²SCAN_eV": 0.28, "reference_sites_in_r²SCAN": [{"neighbours": "6 O at 1.97 Å", "Bader_charge_e": 2.5}]}, {"line": "O 1s", "atom": "O3", "which": "the O whose bonds the defect changes most, or one of several such, which is on or near a site of its own, 1.4 Å from the nearest part of the defect", "neighbours_in_r²SCAN": "1 B at 1.41 Å and 4 Mg at 2.17 to 2.25 Å", "Bader_charge_in_r²SCAN_e": -1.66, "against": "the line of O in the perfect crystal", "shift_eV": {"r²SCAN": 2.65, "HSE06": 2.66, "PBEsol": 2.52}, "agreement_between_methods": "The three methods agree on the sign. They span 0.14 eV, or 5% of their mean size.", "parts_in_r²SCAN_eV": {"initial_state": 2.49, "screening": 0.16}, "alignment_and_images_included_in_r²SCAN_eV": 0.64, "reference_sites_in_r²SCAN": [{"neighbours": "6 Mg at 2.10 Å", "Bader_charge_e": -1.67}]}], "structure_in_r²SCAN": {"shape": "One B lies 0.91 Å from a 6-fold site of Mg, with 3 O at 1.41 Å and 3 Mg at 2.44 to 2.45 Å. One Al lies on a 6-fold site of Mg, with 6 O at 1.92 to 2.05 Å. Those two atoms are 3.68 Å apart.", "largest_force_eV_per_Å": 0.03, "triplet_above_the_closed_shell_at_this_structure_and_k_point_eV": 5.89, "nearest_and_most_shifted_atoms": {"columns": "atom, x, y and z (Å from the defect's middle), Bader charge (e), and initial-state shift (eV; Al 2p, B 1s, Mg 2p and O 1s) from its own site in the perfect crystal, or for one of the defect's own atoms from its reference", "rows": ["B1 -1.287 -1.288 -0.271 +2.34 +0.25", "Al2 1.287 1.289 0.271 +2.51 +0.04", "O3 -2.539 -0.835 0.179 -1.66 +2.49", "O4 -0.834 -2.541 0.179 -1.66 +2.49", "O5 -0.843 -0.844 -1.531 -1.66 +2.49", "O6 -0.629 1.444 0.262 -1.65 +0.46", "O7 1.442 -0.628 0.262 -1.65 +0.46", "O8 1.335 1.335 2.234 -1.68 +0.94", "O9 1.313 1.313 -1.711 -1.68 +1.08", "O10 1.352 3.331 0.261 -1.68 +0.82", "O11 3.336 1.350 0.257 -1.68 +0.81", "Mg12 -2.974 -0.752 -1.944 +1.66 +1.01", "Mg13 -0.754 -2.978 -1.946 +1.66 +1.00", "Mg14 -2.971 -2.975 0.280 +1.66 +1.02", "O15 -2.862 -2.865 -1.833 -1.66 +0.79", "O16 -0.765 -0.765 2.500 -1.63 -0.17", "Mg17 -2.791 1.368 0.258 +1.68 +0.96"]}, "references": {"Al_Mg(+1)": "One Al lies on a 6-fold site of Mg, with 6 O at 1.97 Å.", "B_Mg(+1)": "One B lies 0.91 Å from a 6-fold site of Mg, with 3 O at 1.41 Å and 3 Mg at 2.44 Å."}, "primitive_cell_Å": ["2.1019 -2.1019 0.0000", "-2.1019 0.0000 -2.1019", "2.1019 2.1019 0.0000"], "supercell_matrix": [[1, 4, 5], [-1, -2, 3], [3, -2, -1]], "nearest_image_Å": 12.6}, "run_times": ["r²SCAN relaxation in VASP, with core levels and a triplet's single point, 3 runs (160 atoms): 330 to 546 s each on 16 vCPUs (AMD EPYC, Intel Xeon).", "r²SCAN relaxation of the perfect cell in VASP, with core levels and Bader charges (160 atoms): 262 s on 16 vCPUs (AMD EPYC).", "r²SCAN single point in VASP, and its Bader charges in critic2, 4 runs (160 atoms): 145 to 300 s each on 16 vCPUs (AMD EPYC).", "r²SCAN single points without a core hole and with each, in VASP, from a semilocal warm-up, 4 runs (160 atoms): 268 to 586 s each on 16 vCPUs (AMD EPYC).", "HSE06 single point without a core hole, in VASP, from a semilocal warm-up, 4 runs (160 atoms): 462 to 763 s each on 16 vCPUs (AMD EPYC, Intel Xeon).", "HSE06 single point with a core hole, in VASP, from a semilocal warm-up, 6 runs (160 atoms): 473 to 829 s each on 16 vCPUs (AMD EPYC, Intel Xeon).", "PBEsol single points without a core hole and with each, in VASP, from a semilocal warm-up, 4 runs (160 atoms): 109 to 203 s each on 16 vCPUs (AMD EPYC, Intel Xeon).", "PBEsol single point without a core hole, in VASP, from a semilocal warm-up (160 atoms): 59 s on 16 vCPUs (AMD EPYC)."]}